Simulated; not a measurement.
{"formula": "BaAuNpO6", "space_group": "C2", "property": "refractive index and optical absorption", "method": {"name": "r²SCAN with spin–orbit coupling, by independent particles, with the shift that would give HSE06's gap without the coupling, and without excitons, local fields or phonons", "program": "dft", "known_error": "In our tests it missed 15 measured gaps of compounds of Tl, Pb or Bi by 0.4 eV on average, mostly too low, and eight refractive indices were 4% too high."}, "notes": ["Each transition is smeared by 0.1 eV, which limits how well an onset is placed.", "If this gap lies between the filled and the empty d levels of Au, excitations within that shell can absorb light far below it.", "The remaining notes are on the crystal's structure and ground state.", "Where empty 5f levels set the gap, that in r²SCAN can be far narrower than a hybrid functional's, and we haven't tested it against measurement.", "With spin–orbit coupling a gap in r²SCAN is usually too narrow, so it needn't be nearer the real one than the gap without."], "values": {"refractive_index_at_long_wavelengths": 2.12, "electronic_permittivity": 4.48, "refractive_index_at_589_nm": 2.26, "refractive_index_at_589_nm_by_polarisation": {"at 8° from c": 2.07, "along b": 2.34, "nearly perpendicular to the bc plane": 2.35}, "birefringence_at_long_wavelengths": 0.234, "birefringence_at_589_nm": 0.28, "abbe_number": null, "onset_of_direct_absorption_at_1_per_μm_eV": 2.38, "onset_above_band_gap_eV": 0.06, "onset_of_direct_absorption_at_10_per_μm_eV": 3.34, "direct_absorption_at_589_nm_per_μm": 0, "efficiency_of_an_ideal_solar_cell_0.5_μm_thick_by_direct_absorption_percent": 14.4}, "structure": {"cell": {"a": 6.091, "b": 9.087, "c": 5.673, "beta": 95.1}, "sites": [["Ba", "2a", 0, 0, 0], ["Au", "2b", 0, 0.704, 0.5], ["Np", "2b", 0, 0.3661, 0.5], ["O", "4c", 0.1182, 0.239, 0.7397], ["O", "4c", 0.1335, 0.5358, 0.7003], ["O", "4c", 0.189, 0.8555, 0.6686]], "relaxed_in": "r²SCAN", "starting_structure": "a calculated one from the Alexandria database"}, "ground_state": {"method": "r²SCAN", "program": "dft", "energy_above_hull_meV_per_atom": 162, "magnetic_order": "none"}, "notes_on_the_results": {"notes": ["Every transition is moved up by 1.60 eV, which without the coupling would make the least direct gap 2.56 eV, as in HSE06. The coupling narrows r²SCAN's least direct gap by 0.23 eV, to 0.73 eV, which the shift makes 2.33 eV. It narrows r²SCAN's band gap by 0.23 eV, and the same change turns the 2.55 eV in HSE06 into 2.32 eV.", "Some polarisation reaches 1 per μm at 2.35 eV, and at 2.52 eV all of them do, a spread of 0.17 eV. The first polarisation lies along b and the last perpendicular to the ab plane, 90° apart.", "Up to 9 eV, the mean ε₂, smoothed by 0.1 eV, has peaks of 0.98 at 2.7 eV, 4.1 at 6.5 eV and 4.9 at 7.8 eV.", "The mean index rises by 0.1883 from 656 to 486 nm, for an Abbe number of 6.7, which doesn't count, since the crystal absorbs at or near those wavelengths.", "Sunlight (AM1.5G) offers 8.7 mA/cm² above the band gap of 2.32 eV, of which a film 500 nm thick on a mirror, with no reflection at its front, absorbs 7.8. With only the radiative loss of a perfect absorber with that gap, a film's efficiency would be 14.4%. That is as uncertain as the absorption near the edge.", "Without the coupling, by the same functional and shift, absorption would reach 1 per μm at 2.66 eV, which is 0.11 eV above its band gap of 2.55 eV; the spread between polarisations would be 0.56 eV; the index at 589 nm would be 2.23; a film's efficiency would be 9.2%.", "With an empty 5f shell, the real absorption can begin far under HSE06's gap. UO₃'s begins about 1 eV under it (Wei et al., Chem. Sci. 16, 6744, 2025), and uranyl salts absorb from 2.5 eV (Skrodzki et al., Sci. Rep. 8, 11629, 2018), though our HSE06 gives UO₂F₂ a gap of 5.0 eV. The shift exceeds the unshifted direct gap with the coupling, so the strength of the absorption near the edge is uncertain. The coupling could be strong enough here to have inverted the bands, which this crystal's symmetry wouldn't show. If it has, this isn't an ordinary insulator's spectrum. r²SCAN misplaces the f levels of Np, so the transitions from or to them are unreliable."]}, "run_times": {"this_property": ["r²SCAN single point (9 atoms, 60 k-points): 28 s on 4 vCPUs (Intel Xeon).", "HSE06 single point with band energies (9 atoms, 5×5×5 k-mesh, bands at 7 k-points): 2.1 min on 16 vCPUs (Intel Xeon).", "r²SCAN+SOC single point with band energies (9 atoms, 96 k-points, with a search for the band edges over many further k-points): 2.0 min on 16 vCPUs (Intel Xeon).", "r²SCAN+SOC ground state and band symmetries (9 atoms, 6×6×6 k-mesh): 97 s on 16 vCPUs (Intel Xeon).", "r²SCAN+SOC single point with independent-particle optics (9 atoms, 8×8×8 k-mesh, 16×16×16 k-mesh for the optics, 98 empty bands): 30 min on 32 vCPUs (Intel Xeon).", "r²SCAN single point with independent-particle optics (9 atoms, 8×8×8 k-mesh, 16×16×16 k-mesh for the optics, 49 empty bands): 6.4 min on 16 vCPUs (Intel Xeon).", "r²SCAN single point with independent-particle optics (9 atoms, 216 k-points, 49 empty bands, k·p interpolation between the k-points): 18 min on 4 vCPUs (Intel Xeon).", "Together these used 20 vCPU-hours."]}}